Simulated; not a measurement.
{"formula": "CaScAlSiO6", "space_group": "C2", "property": "large polarons", "method": {"name": "r²SCAN, by Fröhlich's model and Feynman's solution of it, from the band masses, the Born charges and the vibrations at Γ", "program": "dft", "known_error": "In our tests on six simple semiconductors and halides, the electrons' coupling lay within 20% of the value that follows from measurements in five (listed by Devreese, arXiv:cond-mat/0004497) and was half of it in CuCl (whose measured phonon we took from memory), and holes, edges of d or f bands and compounds of Pb, Bi or Po weren't tested."}, "notes": ["Masses are in electron masses, at the polar phonons' energy from each band edge, and α is the Fröhlich coupling. The model leaves out short-range forces, which can trap a carrier whatever its α.", "Here k is in the reciprocal vectors of the cell that is given.", "The remaining notes are on the crystal's structure and ground state.", "The gap in r²SCAN is typically 20 to 30% too narrow, by our tests."], "caution": "Some of these results are doubtful; see the notes after them.", "values": {"electron_frohlich_coupling": 6.9, "electron_polaron_binding_meV": null, "electron_polaron_mass_m_e": null, "hole_frohlich_coupling": 9.98, "hole_polaron_binding_meV": null, "hole_polaron_mass_m_e": null, "mean_longitudinal_polar_phonon_meV": 76}, "structure": {"cell": {"a": 9.913, "b": 8.987, "c": 5.466, "beta": 106.07}, "sites": [["Ca", "2a", 0, 0, 0], ["Ca", "2b", 0, 0.3779, 0.5], ["Sc", "2a", 0, 0.5903, 0], ["Sc", "2b", 0, 0.7828, 0.5], ["Al", "4c", 0.2109, 0.094, 0.5172], ["Si", "4c", 0.2071, 0.2777, 0.0146], ["O", "4c", 0.1062, 0.5935, 0.3822], ["O", "4c", 0.121, 0.7755, 0.8963], ["O", "4c", 0.1291, 0.9283, 0.4081], ["O", "4c", 0.1386, 0.4386, 0.9254], ["O", "4c", 0.146, 0.1709, 0.7626], ["O", "4c", 0.1475, 0.2117, 0.2439]], "relaxed_in": "r²SCAN", "starting_structure": "a calculated one from the Alexandria database"}, "ground_state": {"method": "r²SCAN", "program": "dft", "energy_above_hull_meV_per_atom": 12, "magnetic_order": "none"}, "notes_on_the_results": {"notes": ["ε∞ is 3.17 and ε₀ is 9.68, and 1/ε∞ − 1/ε₀, as a mean over directions, is 0.212. The longitudinal polar modes that screen most lie between 37 and 128 meV. One mean stands for them only roughly.", "Electrons, at the zone-boundary point k = (0, 0, 0.5): the conductivity mass is 4.2, and α uses ⟨√m⟩² = 5.6. Summed over the polar modes, α is 6.90, and with a mean phonon of 76 meV the length √(ħ/2mω) is 3.0 Å. The polaron is bound by 607 meV, and its mass is 91. By direction and band, the masses run from about 3.0 to 17 or more, so one mass stands for them only roughly. The polaron's binding and mass count as no value, since so strongly coupled a carrier may well trap itself and hop, which a large polaron's model doesn't describe.", "Holes, at Γ: the conductivity mass is 10, and α uses ⟨√m⟩² = 12. Summed over the polar modes, α is 9.98, and with a mean phonon of 77 meV the length √(ħ/2mω) is 2.0 Å. The polaron is bound by 1030 meV, and its mass is 1600. By direction and band, the masses run from about 7.4 to 33 or more, so one mass stands for them only roughly. The polaron's binding and mass count as no value, since so strongly coupled a carrier may well trap itself and hop, which a large polaron's model doesn't describe."]}, "run_times": {"this_property": ["r²SCAN DFPT Γ-point phonons, permittivity and Born charges with their ground state (20 atoms, 45 k-points, further k-points of its own for the field's response): 43 s on 16 vCPUs (AMD EPYC).", "r²SCAN single point with band energies, 2 runs (20 atoms, 45 k-points, bands at 105 k-points): 19 to 20 s each on 16 vCPUs (AMD EPYC).", "r²SCAN single point with band energies, 2 runs (20 atoms, 45 k-points): 15 s (bands at 8 k-points) and 19 s (bands at 15 k-points) on 4 vCPUs (AMD EPYC).", "Together these used 24 vCPU-minutes."]}}